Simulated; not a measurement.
{"formula": "CeAuGe", "space_group": "P6_3mc", "property": "Raman spectrum", "method": {"name": "harmonic modes at Γ, from force constants by displacements in r²SCAN", "program": "The DFT code, with our own scripts for the modes and their symmetries", "known_error": "In our tests on 8 metals, half of 23 measured Raman lines were met within 2.1%, but three were 13 to 15% off."}, "notes": ["Only a few kinds of bond are examined in naming a mode's motion, so it may also stretch others.", "The lines' areas aren't calculated.", "The magnetic order has less symmetry than the atoms, and the modes are averaged over its domains, so any splitting that it causes is left out.", "Scattering by magnons is left out.", "The k-points can move a metal's low modes far: in our tests a denser mesh raised one by half in one metal, and made a large imaginary one real in another.", "The values leave out spin–orbit coupling.", "The remaining notes are on the crystal's structure and ground state.", "r²SCAN leaves the 4f electron of trivalent Ce at the Fermi level, which can make an insulator a metal. A partly filled 4f shell has several states in r²SCAN, and a calculation can end in one that is up to 0.1 eV per atom above the lowest.", "r²SCAN can give a metal moments that are too large, or that the real one lacks, and can choose the wrong order."], "caution": "Some of these results are doubtful; see the notes after them.", "values": {"lines_allowed_by_symmetry": 7, "strongest_line_cm-1": null, "strongest_line_percent_of_area": null, "strongest_line_efficiency_1e-9_per_cm_per_sr": null, "total_efficiency_1e-9_per_cm_per_sr": null, "lines": [{"frequency_cm-1": 66, "symmetry": "E2", "kinetic_energy_and_motion": "Au 82%, Ge 18%"}, {"frequency_cm-1": 72, "symmetry": "A1", "kinetic_energy_and_motion": "Au 47%, Ge 41%"}, {"frequency_cm-1": 87, "symmetry": "E2", "kinetic_energy_and_motion": "Ce 99%"}, {"frequency_cm-1": 103, "symmetry": "E1", "kinetic_energy_and_motion": "Ce 63%, Au 36%"}, {"frequency_cm-1": 111, "symmetry": "A1", "kinetic_energy_and_motion": "Ce 54%, Ge 41%"}, {"frequency_cm-1": 187, "symmetry": "E1", "kinetic_energy_and_motion": "Ge 81%, Au 16%; stretches Au–Ge"}, {"frequency_cm-1": 188, "symmetry": "E2", "kinetic_energy_and_motion": "Ge 81%, Au 17%; stretches Au–Ge"}], "optical_modes_by_where_symmetry_allows_them": {"Raman": "3E2", "Raman and infrared": "2A1 + 2E1", "neither Raman nor infrared": "3B1"}}, "structure": {"cell": {"a": 4.47, "c": 8.046}, "sites": [["Ce", "2a", 0, 0, 0], ["Au", "2b", "1/3", "2/3", 0.2355], ["Ge", "2b", "1/3", "2/3", 0.7744]], "relaxed_in": "r²SCAN", "starting_structure": "a measured one from the Crystallography Open Database"}, "ground_state": {"method": "r²SCAN", "program": "dft", "energy_above_hull_meV_per_atom": 0, "magnetic_order": "antiferromagnetic", "kind_of_order_is_decided_in_this_method": false}, "notes_on_the_results": {"notes": ["In r²SCAN the crystal has no gap, so any laser would be in resonance.", "Its harmonic spectrum, by frozen waves, isn't settled, since in the runs for the forces the crystal didn't keep the energy or the gap with which it relaxed. So its stability isn't known, and the same may have spoilt the numbers here.", "The remaining notes are on the crystal's structure and ground state.", "The magnetic order is undecided, since the states that were compared may fill their orbitals differently.", "Spin–orbit coupling takes the ground state's density of states at the Fermi level from 0.08 to 0.22 per eV per atom."]}, "run_times": {"this_property": ["r²SCAN finite-difference Γ-point phonons with their ground state (12 atoms, 320 k-points, spin-polarised): 68 min on 16 vCPUs (Intel Xeon)."]}}